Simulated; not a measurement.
{"formula": "Sm2Zn6Ge3", "space_group": "P-62m", "property": "electric field gradients and quadrupole couplings", "method": {"name": "r²SCAN", "program": "our DFT code", "known_error": "In our tests on 74 crystals, 83 quadrupole couplings of various elements lay typically 10% from the measured ones, and within 25% four times in five, though small ones can be far off."}, "notes": ["The gradients are for atoms at rest. Vzz is the tensor's principal value of largest size. A coupling is the size of eQVzz/h, for the isotope's tabulated quadrupole moment Q (Stone, IAEA, INDC(NDS)-0833, 2021). A site's number counts its element's sites in the structure's order.", "In our tests on five metals of lanthanides with 4f in the core, each relaxed in both codes, our DFT code's and VASP's gradients at atoms other than the lanthanide and Pt differed by up to a quarter, and small ones and their asymmetries by more.", "Any hyperfine field from the 4f moments of Sm is left out.", "The remaining notes are on the crystal's structure and ground state.", "Sm is calculated as trivalent, with its 4f electrons held in the core, so their moment and levels are left out. Its PAW file is pslibrary's, regenerated with an added f projector that was set by agreement with VASP."], "caution": "Some of these results are doubtful; see the notes after them.", "structure": {"cell": {"a": 7.56, "c": 4.04}, "sites": [["Sm", "2c", "1/3", "2/3", 0], ["Zn", "3f", 0.1893, 0, 0], ["Zn", "3g", 0.7121, 0, 0.5], ["Ge", "3g", 0.3832, 0, 0.5]], "relaxed_in": "r²SCAN", "starting_structure": "a measured one from the Crystallography Open Database"}, "values": {"sites": {"Sm": {"Vzz_1e21_V_per_m2": null}, "Zn1": {"Vzz_1e21_V_per_m2": -3.04, "asymmetry": 0.02, "Vzz_axis": "at right angles to c", "isotope": "67Zn", "quadrupole_coupling_size_MHz": 8.97, "highest_NQR_line_MHz": 2.69}, "Zn2": {"Vzz_1e21_V_per_m2": -2.05, "asymmetry": 0.23, "Vzz_axis": "at right angles to c", "isotope": "67Zn", "quadrupole_coupling_size_MHz": 6.04, "highest_NQR_line_MHz": 1.79}, "Ge": {"Vzz_1e21_V_per_m2": 3.43, "asymmetry": 0.32, "isotope": "73Ge", "quadrupole_coupling_size_MHz": 16.2, "highest_NQR_line_MHz": 2.69}}}, "ground_state": {"method": "r²SCAN", "program": "our DFT code", "energy_above_hull_meV_per_atom": 0, "magnetic_order_without_4f_moments": "none"}, "notes_on_the_results": {"notes": ["In 10²¹ V/m², Vzz comes out as −4.59 (asymmetry 0.00) at Sm. That isn't given as a value, since the 4f electrons are frozen as a round shell, which leaves out their own gradient.", "At Ge, a coarser mesh of k-points may change the gradient by up to a quarter, or by 0.04 × 10²¹ V/m² where it is small."]}, "run_times": {"this_property": ["Our DFT code, r²SCAN single point with electric field gradients (11 atoms, 1,296 k-points): 18 s on 16 vCPUs (AMD EPYC).", "Our DFT code, r²SCAN single point with electric field gradients (11 atoms, 588 k-points): 33 s on 4 vCPUs (AMD EPYC).", "Together these used 7.0 vCPU-minutes."]}}